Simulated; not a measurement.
{"formula": "CeNi2Al3", "space_group": "P6/mmm", "property": "relaxed structure and ground state", "method": {"name": "rev-vdW-DF2", "program": "VASP 6.6.1", "in_general": "The crystal is relaxed with density functional theory in VASP, a plane-wave PAW code, using rev-vdW-DF2, a nonlocal van der Waals functional, with spin. DFT starts from a learned potential's guess (PET-MAD or PET-OMat) where that lies near the starting structure, and from the starting structure too where the guess goes far. A few collinear magnetic orders are tried wherever a moment survives, and the relaxation keeps the starting symmetry unless such an order lowers it. All this is at 0 K, for perfectly ordered crystals, without zero-point energy, spin–orbit coupling or a Hubbard U. VASP gives the energies, forces and stresses, and our own optimiser moves the atoms and the cell, with the stress corrected for the finite cutoff."}, "notes": ["Ce's 4f electrons are in the valence. Functionals often place such levels poorly, and we haven't tested rev-vdW-DF2 on them."], "structure": {"cell": {"a": 5.266, "c": 4.022}, "sites": [["Ce", "1a", 0, 0, 0], ["Ni", "2c", "1/3", "2/3", 0], ["Al", "3g", 0.5, 0, 0.5]], "relaxed_in": "rev-vdW-DF2", "starting_structure": "a calculated one from the Materials Project", "before_relaxation": {"space_group": "P6/mmm", "cell": {"a": 5.25, "c": 4.016}, "sites": [["Ce", "1a", 0, 0, 0], ["Ni", "2c", "1/3", "2/3", 0], ["Al", "3g", 0.5, 0, 0.5]]}}, "values": {"volume_Å3_per_atom": 16.1, "density_g_per_cm3": 5.82, "formation_energy_eV_per_atom": -0.602, "band_gap_eV": 0.0, "magnetic_order": "none"}, "notes_on_the_results": {"notes": ["Relaxed CeNi₂Al₃: space group P6/mmm, 6 atoms in the primitive cell, 16.10 Å³ per atom, 5.82 g/cm³", "Neighbours: Ce has 6 Ni at 3.04 Å and 12 Al at 3.31 Å. Ni has 6 Al at 2.52 Å, 3 Ce at 3.04 Å and 3 Ni at 3.04 Å. Al has 4 Ni at 2.52 Å, 4 Al at 2.63 Å and 4 Ce at 3.31 Å [icosahedron].", "Formation energy: −0.602 eV per atom, from fcc Ce (space group Fm-3m), ferromagnetic fcc Ni (space group Fm-3m) and fcc Al (space group Fm-3m).", "Magnetism: no moments.", "No state is clearly lower than this one, of those found from seven collinear starts. On the structure relaxed from parallel spins, rougher runs with fewer k-points give the states these energies in meV per Ce, by the share of Ce–Ce pairs that are opposed: parallel (0.4 μB on Ce), −6.9; all at 4.02 Å (0.3 μB on Ce), −1.3; no moments, 0. With each relaxed and with the full k-points, the lowest of them lies 0.1 meV per Ce below this state, which is too little to count.", "Band gap (rev-vdW-DF2): none, so it is a metal. The density of states at the Fermi level, averaged over about 0.1 eV, is 0.89 per eV per atom."]}, "run_times": {"this_calculation": ["VASP, rev-vdW-DF2 single point, 17 runs: from 63 s (6 atoms, 288 k-points, light settings) to 9.3 min (12 atoms, 320 k-points, spin-polarised) on 16 vCPUs, summing to 86 min.", "The learned potential PET-OMat, finite-difference Hessian to precondition DFT's relaxation, 6 runs: from 5 s (12 atoms) to 14 s (6 atoms) on 4 vCPUs, summing to 62 s.", "VASP, rev-vdW-DF2 relaxation, 6 runs: from 3.1 min (6 atoms, 288 k-points, 3 steps) to 5.0 h (12 atoms, 320 k-points, spin-polarised, 16 steps) on 16 vCPUs, summing to 8.6 h.", "VASP, rev-vdW-DF2 single point with band energies (6 atoms, 640 k-points, bands at 116 k-points): 5.3 min on 16 vCPUs (AMD EPYC).", "Together these used 162 vCPU-hours."]}}